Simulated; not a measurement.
{"formula": "LaYPt2Ge4", "space_group": "Immm", "property": "electric field gradients and quadrupole couplings", "method": {"name": "r²SCAN", "program": "dft", "known_error": "These runs use's own PAW data, which differ from the ground state's."}, "notes": ["The gradients are for atoms at rest. Vzz is the tensor's principal value of largest size. A coupling is the size of eQVzz/h, for the isotope's tabulated quadrupole moment Q (Stone, IAEA, INDC(NDS)-0833, 2021). A site's number counts its element's sites in the structure's order.", "Spin–orbit coupling is left out, which can move the gradients at and beside Pt. In our tests it moved some heavy elements' by next to nothing, and Bi's in Bi₂Se₃ by over half.", "We haven't compared a gradient at Pt with measurement, so the known error doesn't cover it."], "caution": "Some of these results are doubtful; see the notes after them.", "structure": {"cell": {"a": 4.42, "b": 8.747, "c": 16.565}, "sites": [["La", "4g", 0, 0.2432, 0], ["Y", "4i", 0, 0, 0.202], ["Pt", "8l", 0, 0.2465, 0.348], ["Ge", "4i", 0, 0, 0.4262], ["Ge", "4j", 0.5, 0, 0.0757], ["Ge", "8l", 0, 0.3502, 0.2008]], "relaxed_in": "r²SCAN", "starting_structure": "a guess, made by putting other elements into another crystal's structure, and relaxing or resizing it with learned potentials"}, "values": {"sites": {"La": {"Vzz_1e21_V_per_m2": 4.58, "asymmetry": 0.09, "isotope": "139La", "quadrupole_coupling_size_MHz": 22.8, "highest_NQR_line_MHz": 4.88}, "Y": {"Vzz_1e21_V_per_m2": -2.19, "asymmetry": 0.52}, "Pt": {"Vzz_1e21_V_per_m2": -7.24, "asymmetry": 0.73, "Vzz_axis": "towards a neighbouring Ge"}, "Ge1": {"Vzz_1e21_V_per_m2": -9.87, "asymmetry": 0.1, "isotope": "73Ge", "quadrupole_coupling_size_MHz": 46.8, "highest_NQR_line_MHz": 7.79}, "Ge2": {"Vzz_1e21_V_per_m2": 6.33, "asymmetry": 0.12, "isotope": "73Ge", "quadrupole_coupling_size_MHz": 30.0, "highest_NQR_line_MHz": 4.99}, "Ge3": {"Vzz_1e21_V_per_m2": 7.74, "asymmetry": 0.01, "isotope": "73Ge", "quadrupole_coupling_size_MHz": 36.7, "highest_NQR_line_MHz": 6.11}}}, "ground_state": {"method": "r²SCAN", "program": "dft", "energy_above_hull_meV_per_atom": 0, "magnetic_order": "none"}, "notes_on_the_results": {"notes": ["At Pt, a coarser mesh of k-points changes the gradient by 6%.", "By Löwdin's projections in the DFT code, Pt's d orbitals hold 8.92 electrons, and dxy + dx²−y² − (dxz + dyz)/2 − dz² is −0.08, with z along the axis of Vzz. These counts move charge from anions to cations, so they compare only between sites with like neighbours, and to about 0.03 electron. A positive imbalance makes Vzz more positive, but uneven p orbitals, which aren't counted, often outweigh it.", "The gradient at Pt is what is left of large parts that cancel.", "At La, Y, Ge1, Ge2 and Ge3, a coarser mesh of k-points may change the gradient by up to a quarter, or by 0.04 × 10²¹ V/m² where it is small."]}, "run_times": {"this_property": ["r²SCAN single point with electric field gradients (16 atoms, 648 k-points): 4.9 min on 4 vCPUs (Intel Xeon).", "r²SCAN single point with electric field gradients on a coarser k-mesh as a check (16 atoms, 288 k-points): 60 s on 4 vCPUs (Intel Xeon).", "r²SCAN single point (16 atoms, 288 k-points): 20 s on 16 vCPUs (AMD EPYC).", "Together these used 29 vCPU-minutes."]}}